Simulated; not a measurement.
{"title": "P in place of As, by its depth in GaAs(001)-c(4×4)α", "sort": "surface segregation", "process": "epitaxy on GaAs from the vapour, or its doping, pretreatment or contamination", "equation": "P (deep) + As (shallow) → P (shallow) + As (deep)", "surface": "GaAs(001)-c(4×4)α: blocks of three Ga–As dimers on a whole layer of As. It is clean.", "series": [{"series": "surface segregation, as the face changes (dopant: P; its sublattice: anion sites; crystal: GaAs; cover: none)", "what_changes": "the face", "here": "(001)-c(4×4)α"}, {"series": "surface segregation, as the dopant changes (its sublattice: anion sites; crystal: GaAs; face: (001)-c(4×4)α; cover: none)", "what_changes": "the dopant", "here": "P"}], "method": {"slab": "The slab has 14 atomic layers, and was built at the bulk's r²SCAN+rVV10 lattice constants. Its lowest two layers are held, as is the underside's ending of H on three dangling bonds in four. The top's reconstruction and cover were chosen, and weren't tested against others. The dopant was relaxed from the lattice's sites. No other form, such as an interstitial, was searched for. For this record DFT relaxed all but the 28 held atoms of the slab's 122 (Ga₅₁As₅₈PH₁₂), in a periodic cell of 11.30 by 11.30 Å at 90° (1.28 nm²) that is 32.5 Å high.", "dft": "Plane-wave PAW DFT in our DFT code, with a cutoff of 510 eV (around which the plane waves fade out), a 2×2 mesh of k-points shifted from Γ by 0.5 and 0.5 of a step, Gaussian smearing of 0.02 eV and a dipole correction. Structures were converged on r²SCAN+rVV10's own forces, to 0.03 eV/Å unless a doubt says otherwise, by our optimiser, in which a learned potential only chooses the next point. Each energy is then a single point with a search for lower electronic states, magnetic ones included. The values in HSE06-D3(BJ), rev-vdW-DF2 and RPBE are such single points on r²SCAN+rVV10's structures, and not those methods' own minima or saddles. RPBE has no dispersion term, so can put a state that dispersion binds, as it does a large adsorbed molecule, far too high.", "search": "Each slab was relaxed by DFT from the built lattice, with no search for rebuilt forms, so a lower form may exist."}, "known_errors": ["This sort of step missed our check against measurements. Against 6 measured segregation enthalpies on Si(001) and Ge(001), r²SCAN+rVV10 was off by 0.29 eV on average (53% of their mean size), and too low in 4. On the same structures the error was 0.30 eV (53%) in HSE06-D3(BJ), 0.26 eV (47%) in rev-vdW-DF2, 0.28 eV (51%) in RPBE. Of 9 differences over 0.3 eV between those cases, r²SCAN+rVV10 had the right sign in 8, and was off by 0.39 eV (72%) on average. The references are all one laboratory's, from growth that may not have reached equilibrium, and no compound was checked.", "On our structures, mostly of non-metals, VASP's single points repeated 133 of r²SCAN+rVV10's barriers to 0.008 eV on average (1% of their mean size), and 159 reaction energies to 0.012 eV (1%). A finer k-mesh moved such values by under 0.01 eV on average (under 1%), and by 0.17 eV at most.", "Segregation energies can depend more on the k-mesh than that average, where the dopant gives a carrier. A dopant can also give its carrier to the surface's own states, and its energy then needn't have levelled off by the deep reference's layer.", "Energies are electronic ones, extrapolated to no smearing, with no zero-point, thermal or entropy terms and no spin–orbit coupling. They hold for this slab and coverage, and the slab's size wasn't varied for this case."], "values": [{"quantity": "segregation energy to the top atomic layer", "definition": "The neutral slab's energy with the P atom there, less that with it in the eighth atomic layer, so it's negative where the shallower site is favoured. There is one P atom to 128 Å² of the face, so neither state is the dilute bulk's. Where a layer has several such sites, the lowest counts.", "eV": {"r²SCAN+rVV10": 0.32, "HSE06-D3(BJ)": 0.3, "rev-vdW-DF2": 0.35, "RPBE": 0.35}, "agreement": "The slab's 3 methods with dispersion agree on the sign, and span 0.05 eV, or 16% of r²SCAN+rVV10's value. RPBE, without dispersion, has the same sign as r²SCAN+rVV10."}, {"quantity": "segregation energy to the second atomic layer (a fourfold site)", "definition": "As for the value before, at this site.", "eV": {"r²SCAN+rVV10": 0.04, "HSE06-D3(BJ)": 0.03, "rev-vdW-DF2": 0.06, "RPBE": 0.05}, "agreement": "The slab's 3 methods with dispersion agree on the sign, and span 0.03 eV. RPBE, without dispersion, has the same sign as r²SCAN+rVV10."}, {"quantity": "segregation energy to the second atomic layer (a fourfold site next to two anions)", "definition": "As for the value before, at this site.", "eV": {"r²SCAN+rVV10": 0.11, "HSE06-D3(BJ)": 0.1, "rev-vdW-DF2": 0.12, "RPBE": 0.13}, "agreement": "The slab's 3 methods with dispersion agree on the sign, and span 0.02 eV, or 18% of r²SCAN+rVV10's value. RPBE, without dispersion, has the same sign as r²SCAN+rVV10."}, {"quantity": "segregation energy to the second atomic layer (a threefold site)", "definition": "As for the value before, at this site.", "eV": {"r²SCAN+rVV10": 0.21, "HSE06-D3(BJ)": 0.21, "rev-vdW-DF2": 0.24, "RPBE": 0.22}, "agreement": "The slab's 3 methods with dispersion agree on the sign, and span 0.03 eV, or 14% of r²SCAN+rVV10's value. RPBE, without dispersion, has the same sign as r²SCAN+rVV10."}, {"quantity": "segregation energy to the second atomic layer (a threefold site next to one anion)", "definition": "As for the value before, at this site.", "eV": {"r²SCAN+rVV10": 0.23, "HSE06-D3(BJ)": 0.22, "rev-vdW-DF2": 0.25, "RPBE": 0.24}, "agreement": "The slab's 3 methods with dispersion agree on the sign, and span 0.03 eV, or 13% of r²SCAN+rVV10's value. RPBE, without dispersion, has the same sign as r²SCAN+rVV10."}, {"quantity": "segregation energy to the fourth atomic layer", "definition": "As for the value before, at this site.", "eV": {"r²SCAN+rVV10": -0.06, "HSE06-D3(BJ)": -0.06, "rev-vdW-DF2": -0.05, "RPBE": -0.05}, "agreement": "The slab's 3 methods with dispersion agree on the sign, and span 0.01 eV. RPBE, without dispersion, has the same sign as r²SCAN+rVV10."}, {"quantity": "segregation energy to the sixth atomic layer", "definition": "As for the value before, at this site.", "eV": {"r²SCAN+rVV10": 0.01, "HSE06-D3(BJ)": 0.01, "rev-vdW-DF2": 0.01, "RPBE": 0.0}, "agreement": "The slab's 3 methods with dispersion agree on the sign, and span 0.00 eV."}], "states": {"about": "All of these are r²SCAN+rVV10's, unless a key names another method. An atom's number is its place in the cell, and a bonded neighbour is any atom within about 1.3 times the sum of the covalent radii, which at a saddle can be a mere contact. Bader's charges are left out where their basins were doubtful, and on a slab with covalent bonds between like atoms, where their signs can mislead. Löwdin's are on another scale, and are too positive by the electrons that their orbitals miss, as their mean shows. A slab's gap and edges are those of the whole thin slab at its k-points, surface states and underside included, so they aren't the material's own. Those points omit Γ, so they can overstate even the slab's gap, and serve only to compare states. The dipole is the whole cell's, and is positive where its positive end is on top.", "each": [{"state": "P in the top atomic layer", "formula": "Ga₅₁As₅₈PH₁₂", "forms_relaxed_by_dft": 2, "bonded_neighbours_Å": {"P1": "As7 2.38, As14 2.38, Ga5 2.38"}, "loewdin_charges_e": {"P1": -0.05, "mean of all atoms": 0.03}, "gap_eV": {"r²SCAN+rVV10": 1.18, "HSE06-D3(BJ)": 1.62}, "band_edges_from_the_vacuum_eV": {"r²SCAN+rVV10": {"highest_filled": -5.01, "lowest_empty": -3.83}, "HSE06-D3(BJ)": {"highest_filled": -5.2, "lowest_empty": -3.58}}, "dipole_e_Å": -0.21, "positions_Å": "P1 5.31 -0.56 25.14; Ga5 3.52 -2.04 24.58; As7 4.18 1.28 24.16; As14 6.95 -1.52 23.71"}, {"state": "P in the second atomic layer (a fourfold site)", "formula": "Ga₅₁As₅₈PH₁₂", "forms_relaxed_by_dft": 1, "bonded_neighbours_Å": {"P10": "Ga4 2.32, Ga2 2.34, Ga20 2.42, Ga18 2.46"}, "loewdin_charges_e": {"P10": -0.11, "mean of all atoms": 0.02}, "gap_eV": {"r²SCAN+rVV10": 1.17, "HSE06-D3(BJ)": 1.61}, "band_edges_from_the_vacuum_eV": {"r²SCAN+rVV10": {"highest_filled": -4.95, "lowest_empty": -3.78}, "HSE06-D3(BJ)": {"highest_filled": -5.14, "lowest_empty": -3.53}}, "dipole_e_Å": -0.17, "positions_Å": "Ga2 9.16 3.49 24.56; Ga4 6.40 6.33 24.56; P10 7.07 4.24 23.82; Ga18 5.58 2.68 22.64; Ga20 8.38 5.54 22.25"}, {"state": "P in the second atomic layer (a fourfold site next to two anions)", "formula": "Ga₅₁As₅₈PH₁₂", "forms_relaxed_by_dft": 1, "bonded_neighbours_Å": {"P12": "Ga20 2.38, Ga21 2.47, As3 2.39, As6 2.40"}, "loewdin_charges_e": {"P12": 0.1, "mean of all atoms": 0.02}, "gap_eV": {"r²SCAN+rVV10": 1.13, "HSE06-D3(BJ)": 1.57}, "band_edges_from_the_vacuum_eV": {"r²SCAN+rVV10": {"highest_filled": -4.93, "lowest_empty": -3.8}, "HSE06-D3(BJ)": {"highest_filled": -5.12, "lowest_empty": -3.54}}, "dipole_e_Å": -0.15, "positions_Å": "As3 10.74 5.41 25.20; As6 8.17 8.05 25.16; P12 9.73 6.97 23.70; Ga20 8.41 5.57 22.29; Ga21 11.38 8.50 22.67"}, {"state": "P in the second atomic layer (a threefold site)", "formula": "Ga₅₁As₅₈PH₁₂", "forms_relaxed_by_dft": 1, "bonded_neighbours_Å": {"P8": "Ga2 2.28, Ga16 2.35, Ga17 2.39"}, "loewdin_charges_e": {"P8": -0.17, "mean of all atoms": 0.02}, "gap_eV": {"r²SCAN+rVV10": 1.16, "HSE06-D3(BJ)": 1.59}, "band_edges_from_the_vacuum_eV": {"r²SCAN+rVV10": {"highest_filled": -4.95, "lowest_empty": -3.8}, "HSE06-D3(BJ)": {"highest_filled": -5.14, "lowest_empty": -3.55}}, "dipole_e_Å": -0.17, "positions_Å": "Ga2 9.23 3.44 24.56; P8 10.03 1.36 24.06; Ga16 8.59 0.18 22.64; Ga17 11.32 2.72 22.57"}, {"state": "P in the second atomic layer (a threefold site next to one anion)", "formula": "Ga₅₁As₅₈PH₁₂", "forms_relaxed_by_dft": 1, "bonded_neighbours_Å": {"P7": "As1 2.35, Ga18 2.35, Ga15 2.36"}, "loewdin_charges_e": {"P7": -0.11, "mean of all atoms": 0.02}, "gap_eV": {"r²SCAN+rVV10": 1.19, "HSE06-D3(BJ)": 1.63}, "band_edges_from_the_vacuum_eV": {"r²SCAN+rVV10": {"highest_filled": -4.94, "lowest_empty": -3.75}, "HSE06-D3(BJ)": {"highest_filled": -5.12, "lowest_empty": -3.5}}, "dipole_e_Å": -0.16, "positions_Å": "As1 5.29 -0.41 25.20; P7 4.17 1.28 24.01; Ga15 2.76 0.05 22.57; Ga18 5.51 2.61 22.61"}, {"state": "P in the fourth atomic layer", "formula": "Ga₅₁As₅₈PH₁₂", "forms_relaxed_by_dft": 5, "bonded_neighbours_Å": {"P28": "Ga20 2.35, Ga22 2.35, Ga36 2.36, Ga38 2.38"}, "loewdin_charges_e": {"P28": -0.07, "mean of all atoms": 0.02}, "gap_eV": {"r²SCAN+rVV10": 1.17, "HSE06-D3(BJ)": 1.61}, "band_edges_from_the_vacuum_eV": {"r²SCAN+rVV10": {"highest_filled": -4.94, "lowest_empty": -3.78}, "HSE06-D3(BJ)": {"highest_filled": -5.13, "lowest_empty": -3.52}}, "dipole_e_Å": -0.16, "positions_Å": "Ga20 8.34 5.58 22.24; Ga22 5.58 8.34 22.23; P28 6.99 6.98 20.93; Ga36 5.56 5.56 19.70; Ga38 8.43 8.43 19.73"}, {"state": "P in the sixth atomic layer", "formula": "Ga₅₁As₅₈PH₁₂", "forms_relaxed_by_dft": 2, "bonded_neighbours_Å": {"P42": "Ga50 2.37, Ga36 2.37, Ga34 2.38, Ga52 2.38"}, "loewdin_charges_e": {"P42": -0.07, "mean of all atoms": 0.02}, "gap_eV": {"r²SCAN+rVV10": 1.17, "HSE06-D3(BJ)": 1.6}, "band_edges_from_the_vacuum_eV": {"r²SCAN+rVV10": {"highest_filled": -4.94, "lowest_empty": -3.78}, "HSE06-D3(BJ)": {"highest_filled": -5.13, "lowest_empty": -3.53}}, "dipole_e_Å": -0.16, "positions_Å": "Ga34 8.38 2.79 19.63; Ga36 5.56 5.49 19.62; P42 6.99 4.15 18.27; Ga50 5.63 2.80 16.87; Ga52 8.37 5.56 16.93"}, {"state": "P in the eighth atomic layer", "formula": "Ga₅₁As₅₈PH₁₂", "forms_relaxed_by_dft": 5, "bonded_neighbours_Å": {"P56": "Ga50 2.37, Ga48 2.37, Ga64 2.38, Ga66 2.38"}, "loewdin_charges_e": {"P56": -0.07, "mean of all atoms": 0.02}, "gap_eV": {"r²SCAN+rVV10": 1.17, "HSE06-D3(BJ)": 1.6}, "band_edges_from_the_vacuum_eV": {"r²SCAN+rVV10": {"highest_filled": -4.95, "lowest_empty": -3.78}, "HSE06-D3(BJ)": {"highest_filled": -5.13, "lowest_empty": -3.53}}, "dipole_e_Å": -0.16, "positions_Å": "Ga48 8.38 -0.02 16.81; Ga50 5.63 2.72 16.80; P56 7.01 1.35 15.43; Ga64 5.62 -0.02 14.08; Ga66 8.39 2.73 14.08"}]}, "run_times": ["r²SCAN+rVV10 relaxation in our DFT code, with the learned potential PET-MAD choosing the steps, 18 runs (122 atoms): 209 to 849 s each on 16 vCPUs (AMD EPYC, Intel Xeon).", "r²SCAN+rVV10 single point in our DFT code, with a search for lower electronic states, 18 runs (122 atoms): 242 to 1,203 s each on 16 vCPUs (AMD EPYC, Intel Xeon).", "rev-vdW-DF2 single point in our DFT code, with a search for lower electronic states, 8 runs (122 atoms): 310 to 817 s each on 16 vCPUs (AMD EPYC, Intel Xeon).", "RPBE single point in our DFT code, with a search for lower electronic states, 8 runs (122 atoms): 218 to 1,176 s each on 16 vCPUs (AMD EPYC, Intel Xeon).", "HSE06-D3(BJ) single point in our DFT code, with a search for lower electronic states, 6 runs (122 atoms): 38 to 39 s each on one H100.", "HSE06-D3(BJ) single point in our DFT code, with a search for lower electronic states, 2 runs (122 atoms): 810 to 901 s each on 32 vCPUs (AMD EPYC)."]}